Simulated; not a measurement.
{"formula": "C5H9N5S", "space_group": "P2_1/c", "property": "band gap", "method": {"name": "HSE06, without phonons or spin–orbit coupling, but for the values that name the coupling", "program": "dft", "known_error": "In our tests on crystals of molecules or rare-gas atoms, HSE06's gap was 2 to 4.6 eV narrower than our G₀W₀'s and 3.8 narrower than one measured band gap, though 0.3 above one edge of absorption."}, "notes": ["Coordinates of k are in the reciprocal axes of the conventional cell."], "structure": {"cell": {"a": 7.727, "b": 8.793, "c": 12.399, "beta": 123.71}, "sites": [["C", "4e", 0.0233, 0.2347, 0.0248], ["C", "4e", 0.0281, 0.5596, 0.3628], ["C", "4e", 0.1911, 0.7458, 0.0611], ["C", "4e", 0.3177, 0.6634, 0.5381], ["C", "4e", 0.3409, 0.56, 0.8404], ["H", "4e", 0.1114, 0.129, 0.4301], ["H", "4e", 0.2298, 0.6595, 0.2257], ["H", "4e", 0.2601, 0.534, 0.1399], ["H", "4e", 0.304, 0.2332, 0.557], ["H", "4e", 0.3756, 0.5767, 0.7673], ["H", "4e", 0.4025, 0.0491, 0.3876], ["H", "4e", 0.4068, 0.6513, 0.9117], ["H", "4e", 0.3899, 0.0918, 0.8981], ["H", "4e", 0.4049, 0.2355, 0.8041], ["N", "4e", 0.1072, 0.1362, 0.1254], ["N", "4e", 0.1639, 0.182, 0.5156], ["N", "4e", 0.2348, 0.5663, 0.4364], ["N", "4e", 0.2859, 0.6448, 0.169], ["N", "4e", 0.4731, 0.1723, 0.8861], ["S", "4e", 0.065, 0.5703, 0.7667]], "relaxed_in": "r²SCAN+rVV10", "starting_structure": "a measured one from the Crystallography Open Database"}, "values": {"band_gap_eV": 4.46, "gap_type": "direct", "valence_top_at": "Γ", "conduction_bottom_at": "Γ", "least_direct_gap_eV": 4.46, "band_gap_with_spin_orbit_eV": 4.46}, "ground_state": {"method": "r²SCAN+rVV10", "program": "dft", "energy_above_hull_meV_per_atom": 107, "band_gap_eV": 3.64, "magnetic_order": "none"}, "notes_on_the_results": {"notes": ["The valence bands are as high at a point near k = (0, 0.22, 0), to within 0.01 eV.", "Spin–orbit coupling doesn't change the gap in r²SCAN on this structure, and so is taken not to change HSE06's."]}, "run_times": {"this_property": ["HSE06 single point with band energies (80 atoms, 12 k-points, bands at 7 k-points): 41 s on 32 vCPUs (Intel Xeon).", "r²SCAN single point, 2 runs (80 atoms): 6 s (18 k-points) and 27 s (60 k-points) on 16 vCPUs.", "r²SCAN single point with band energies, 2 runs (80 atoms, 18 k-points): 14 s (bands at 14 k-points) and 30 s (bands at 60 k-points) on 16 vCPUs.", "r²SCAN+SOC single point with band energies (80 atoms, 18 k-points, with a search for the band edges over many further k-points): 29 s on 16 vCPUs (AMD EPYC).", "Together these used 50 vCPU-minutes.", "Of these, the runs added for a study of the band edges with spin–orbit coupling (methods run: r²SCAN, r²SCAN+SOC) used 28 vCPU-minutes.", "A calculation may also rest on runs that weren't added for it."]}}